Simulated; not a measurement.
{"formula": "NiPd6In5", "space_group": "Immm", "property": "magnetic ground state among collinear orders", "method": {"name": "r²SCAN", "program": "dft", "known_error": "On metals of V to Ni other than oxides and halides in our tests, it told rightly whether a magnet has a net moment or is an antiferromagnet in 82 of 96, made strong magnets' net moments 14% too large on average, and gave moments to 13 of 22 that have no magnetic order. Its competing phases and elements may have used any of our builds. Put on one zero, their energies agreed within 0.13 meV per atom in nine of ten, but about one magnetic run in fifty ended in another state."}, "notes": ["The moments are spins alone, and a site's is that within a sphere whose radius is about 0.4 of its atom's shortest bond.", "Plain r²SCAN's moments in the antiferromagnetic metals that we tested were about right where the measured ones are large, but 1 to 2 μB too high where those are about 2 μB or less. Plain r²SCAN also gives moments, small or large, to many metals that have no magnetic order."], "caution": "Some of these results are doubtful; see the notes after them.", "structure": {"cell": {"a": 4.515, "b": 6.523, "c": 13.593}, "sites": [["Ni", "2a", 0, 0, 0], ["Pd", "4h", 0, 0.251, 0.5], ["Pd", "8l", 0, 0.2453, 0.1632], ["In", "2d", 0.5, 0, 0.5], ["In", "4i", 0, 0, 0.332], ["In", "4j", 0.5, 0, 0.1601]], "relaxed_in": "r²SCAN", "starting_structure": "a calculated one from the Alexandria database"}, "values": {"magnetic_order": "antiferromagnetic", "kind_of_order_is_decided_in_this_method": true, "net_moment_μB_per_formula_unit": 0.0, "site_moments_μB": {"Ni": [0.78, -0.78]}, "list_of_orders": [{"order": "the ground state's order (spins opposed in all of the Ni–Ni pairs at 4.45 Å, none at 6.69 Å and half at 7.83 Å)", "energy_meV_per_magnetic_atom": -36}, {"order": "spins opposed in none of the Ni–Ni pairs at 4.45 Å, none at 6.69 Å and all at 7.83 Å (0.4 μB on Ni)", "energy_meV_per_magnetic_atom": -1.9}, {"order": "parallel spins (0.5 μB on Ni)", "energy_meV_per_magnetic_atom": 0}, {"order": "spins opposed in none of the Ni–Ni pairs at 4.45 Å, all at 6.69 Å and half at 7.83 Å (0.6 μB on Ni)", "energy_meV_per_magnetic_atom": 1.4}]}, "ground_state": {"method": "r²SCAN", "program": "dft", "energy_above_hull_meV_per_atom": 67}, "notes_on_the_results": {"notes": ["By their coarse meshes of k-points, the list's energies can be several meV off.", "Spins are opposed in all of the Ni–Ni pairs at 4.51 Å and in none at 6.52 Å. The spins form alternating (101) layers, 4.3 Å apart.", "This is the lowest state found from six collinear starts. The list's distances and energies, per Ni, are from rougher runs with fewer k-points, on the structure relaxed from parallel spins. With the two compared states relaxed and with the full k-points, this state lies 14.6 meV per Ni below parallel spins. The list leaves out further states, from +1.4 up."]}}